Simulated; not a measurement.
{"material": "amorphous SiO₂/largely crystalline HfO₂ with an oxide layer of 50% Be and 50% Ce", "family": "dipole layers between amorphous silica and largely crystalline hafnia", "design": {"dopant": "Be", "codopant": "Ce", "share": 50}, "added_cations_1e14_per_cm2": {"Be": 3.63, "Ce": 3.63}, "method": "Learned potentials made this structure. NEP89 quenched the two films, and PET-MAD relaxed them, and then, with every mass set to 25 u, melted the middle of the stack at 5000 K, held it at 3200 K for 4.5 ps, cooled it to 1400 K in 9 ps and then to 100 K, and relaxed it. r²SCAN at 500 eV (PAW, Γ point, dipole correction) then relaxed it for up to 12 steps, towards 0.12 eV/Å. Atoms tagged 0 stayed where the potentials put them, and those tagged 2 moved as one body. The undoped stacks' and crystalline oxides' values were calculated beforehand in the DFT code, with the same PAW files. A threshold shift is the vacuum step of a blank, which is the same stack with a layer of HfO₂, less this stack's.", "check_against_measurements": "This method missed its check: for six elements, differences between mean shifts were 0.32 V off, where 0.25 was allowed and predicting no change gives 0.44. That supports a large change's direction, and not its size. The other quantities are unchecked. No measured shift was compared for Be. No measured shift was compared for Ce.", "limits": "There is no silicon channel, gate metal or fixed charge, and the layer was put at the interface by hand. The potentials have no explicit long-range electrostatics. PET-MAD's energies favour large dipoles more than r²SCAN's do, so it probably exaggerates differences between layers. The slab's free faces can set its gap. The melt's height is fixed by an assumed volume for each oxide, which the added thickness mostly repeats.", "note": "This is one small glass. Its step scatters from glass to glass by 0.6 to 1.2 V, depending on the layer, so only the mean of many is a prediction. A state's shares are as the DFT code divides it among the atoms, and another division would give other shares.", "zero_of_the_shifts": "The blank only adds HfO₂ to HfO₂, which should shift nothing, yet its vacuum step lies 0.26 ± 0.05 V from that of the stack with no layer, for an unknown cause. So the zero of these shifts is unsure by about that much, and those from the blank were mostly more negative than the measured ones.", "threshold_shift_of_all_cells_V": {"mean": -0.338, "standard_error": 0.061, "cells": 125, "mean_from_the_stack_with_no_layer": -0.088}, "r2SCAN": {"vacuum_step_hafnia_less_silica_eV": -0.995, "slab_gap_eV": 0.748, "highest_filled_state_shares": {"O": 0.95, "Si": 0.0, "Hf": 0.04, "Be": 0.0, "Ce": 0.01}, "lowest_empty_state_shares": {"O": 0.04, "Si": 0.0, "Hf": 0.0, "Be": 0.0, "Ce": 0.95}, "threshold_shift_V": -0.295, "largest_force_left_eV_per_angstrom": 0.103, "dopants": {"Be": {"effective_coordination_number": 3.03, "oxygen_bond_angstrom": 1.576, "share_of_its_oxygens_on_Si": 1.0, "share_of_its_oxygens_on_Hf": 0.0}, "Ce": {"effective_coordination_number": 4.21, "oxygen_bond_angstrom": 2.187, "share_of_its_oxygens_on_Si": 0.55, "share_of_its_oxygens_on_Hf": 0.5}}, "Si_O_Si_bridges": 37, "oxygens_on_one_Si": 22, "O_O_bonds": 0}, "structure_from_the_learned_potentials": {"cell_angstrom": [10.5, 10.5, 29.0], "elements": "O Si O Si O O O Si Si Si Si O O O O O O O Si O O O O O O O O Si Si O O O Si Si Si Si O O O O O Si O Si Si O O Si O O O Si Si Si O O Si O O O O O O O O O O Si Si O O Si O O O Hf Hf O O O O Hf Hf O O Hf O O O Hf Hf O Hf O O O O O O Hf Hf Hf O Hf Hf O O O O O O O O O Hf Hf Hf O O O O Hf Hf O O O Hf O O Hf O Hf Hf O Hf O O O O Hf O O O O Be O Be Be O Ce O Ce Ce O O Be O Ce O O O O O O", "tags": "00011100100010000111001100100010110000110000111000011111110011111011111012211122112222122111112111222211121111111112222122222211112121212212222211111111111111111111", "positions_angstrom": [[5.39, 8.342, 5.997], [2.246, 3.444, 6.08], [2.34, 6.485, 8.065], [1.882, 1.791, 11.679], [9.839, 4.02, 13.244], [6.008, 7.346, 12.654], [1.194, 2.421, 5.363], [0.856, 8.887, 6.579], [8.957, 4.008, 9.542], [4.861, 2.137, 6.695], [2.404, 6.354, 6.435], [0.125, 1.775, 7.688], [8.616, 2.448, 9.786], [1.341, 10.381, 6.141], [5.27, 7.155, 8.312], [6.27, 3.005, 6.707], [5.158, 4.375, 8.555], [3.754, 8.319, 17.253], [4.664, 7.204, 16.459], [3.705, 6.301, 11.661], [3.773, 2.955, 5.788], [7.704, 4.504, 8.591], [9.228, 0.334, 11.418], [7.649, 3.059, 14.625], [3.962, 6.274, 6.067], [1.108, 8.76, 8.176], [0.18, 6.714, 9.515], [6.443, 4.4, 7.56], [5.823, 9.786, 6.61], [7.312, 9.922, 6.021], [7.058, 0.381, 10.33], [1.628, 7.661, 5.84], [6.308, 3.923, 14.989], [8.776, 2.855, 13.465], [0.986, 2.712, 8.668], [5.941, 8.342, 9.168], [6.418, 5.698, 6.568], [5.719, 9.681, 8.239], [5.366, 2.513, 10.476], [1.09, 0.485, 12.325], [4.353, 1.982, 8.246], [0.433, 1.247, 6.184], [5.031, 0.62, 6.137], [8.786, 10.09, 6.574], [10.054, 0.254, 12.816], [5.032, 8.5, 10.492], [3.782, 8.731, 12.618], [1.553, 7.498, 9.078], [9.752, 8.802, 6.311], [9.444, 0.815, 5.722], [1.853, 4.984, 5.745], [2.056, 5.91, 15.459], [10.283, 6.062, 10.941], [4.644, 7.605, 11.864], [1.971, 4.351, 16.098], [1.835, 8.833, 14.372], [6.614, 6.9, 14.104], [3.662, 6.295, 15.522], [0.121, 3.906, 9.315], [8.699, 10.322, 8.19], [7.479, 8.329, 9.511], [4.885, 3.087, 14.746], [6.413, 4.268, 16.536], [8.986, 5.107, 10.734], [1.502, 1.916, 10.049], [2.088, 3.343, 7.679], [1.792, 3.012, 12.776], [8.133, 1.45, 10.942], [4.41, 3.307, 9.441], [7.804, 2.411, 12.191], [9.592, 1.458, 13.78], [5.295, 6.881, 6.71], [1.037, 9.253, 17.885], [7.751, 0.444, 23.633], [7.423, 9.194, 21.82], [4.613, 5.742, 19.498], [0.58, 9.334, 15.797], [3.552, 3.82, 19.658], [10.192, 0.449, 23.582], [4.894, 9.2, 21.623], [5.853, 7.62, 15.396], [2.007, 4.003, 18.329], [1.06, 3.944, 22.108], [2.5, 3.943, 23.635], [4.941, 7.448, 23.582], [8.897, 5.694, 23.208], [8.752, 3.838, 19.81], [7.751, 3.944, 23.637], [2.174, 2.194, 21.821], [9.884, 2.165, 19.508], [7.404, 7.465, 18.373], [3.198, 4.005, 10.194], [7.329, 3.737, 18.188], [5.898, 0.421, 20.085], [2.501, 0.443, 23.635], [8.848, 0.353, 19.395], [1.809, 0.48, 16.013], [0.842, 0.444, 19.906], [7.423, 2.195, 21.821], [3.645, 5.693, 23.21], [3.646, 9.192, 23.208], [6.31, 3.945, 22.11], [8.888, 8.718, 17.779], [9.748, 5.61, 19.58], [9.992, 9.138, 19.487], [2.173, 9.194, 21.82], [2.199, 8.082, 10.412], [6.096, 7.408, 19.992], [0.783, 2.304, 18.048], [0.787, 3.894, 20.024], [3.399, 1.193, 11.732], [3.26, 2.322, 17.515], [6.13, 2.014, 18.002], [1.282, 7.148, 16.257], [4.76, 2.074, 19.394], [1.06, 0.444, 22.109], [8.897, 2.194, 23.21], [10.192, 3.949, 23.579], [10.146, 2.201, 21.624], [8.778, 7.448, 19.909], [7.752, 7.444, 23.634], [1.061, 7.444, 22.107], [8.896, 9.194, 23.209], [2.501, 7.442, 23.633], [10.145, 9.203, 21.623], [10.144, 5.703, 21.623], [4.866, 9.192, 19.436], [9.454, 10.488, 16.071], [8.135, 7.372, 14.103], [2.028, 7.341, 18.281], [2.173, 5.693, 21.82], [1.947, 0.685, 18.052], [6.31, 7.444, 22.109], [3.589, 0.299, 19.136], [6.31, 0.443, 22.108], [6.037, 4.074, 19.788], [7.423, 5.693, 21.822], [10.192, 7.449, 23.579], [0.838, 7.553, 19.953], [3.646, 2.193, 23.21], [4.896, 2.2, 21.626], [4.941, 3.948, 23.581], [4.942, 0.446, 23.581], [4.894, 5.703, 21.625], [0.852, 4.433, 12.962], [9.936, 9.305, 13.547], [9.175, 7.918, 13.183], [7.974, 9.772, 9.357], [0.69, 5.648, 18.231], [1.806, 7.892, 12.607], [3.174, 5.678, 18.075], [2.94, 2.515, 15.204], [4.808, 0.503, 10.439], [1.17, 5.329, 11.511], [9.993, 7.219, 12.048], [2.771, 5.175, 11.078], [8.245, 5.648, 18.1], [7.874, 0.324, 17.352], [3.547, 7.56, 19.729], [6.304, 9.22, 18.006], [5.547, 6.494, 17.704], [1.542, 5.73, 13.94], [8.708, 2.34, 17.748], [6.342, 5.297, 14.139]]}, "structure_after_r2SCAN": {"cell_angstrom": [10.5, 10.5, 29.0], "elements": "O Si O Si O O O Si Si Si Si O O O O O O O Si O O O O O O O O Si Si O O O Si Si Si Si O O O O O Si O Si Si O O Si O O O Si Si Si O O Si O O O O O O O O O O Si Si O O Si O O O Hf Hf O O O O Hf Hf O O Hf O O O Hf Hf O Hf O O O O O O Hf Hf Hf O Hf Hf O O O O O O O O O Hf Hf Hf O O O O Hf Hf O O O Hf O O Hf O Hf Hf O Hf O O O O Hf O O O O Be O Be Be O Ce O Ce Ce O O Be O Ce O O O O O O", "tags": "00011100100010000111001100100010110000110000111000011111110011111011111012211122112222122111112111222211121111111112222122222211112121212212222211111111111111111111", "positions_angstrom": [[5.39, 8.342, 5.997], [2.246, 3.444, 6.08], [2.34, 6.485, 8.065], [1.906, 1.735, 11.634], [9.915, 3.93, 13.225], [6.08, 7.212, 12.575], [1.194, 2.421, 5.363], [0.856, 8.887, 6.579], [8.956, 3.995, 9.532], [4.861, 2.137, 6.695], [2.404, 6.354, 6.435], [0.125, 1.775, 7.688], [8.618, 2.432, 9.758], [1.341, 10.381, 6.141], [5.27, 7.155, 8.312], [6.27, 3.005, 6.707], [5.158, 4.375, 8.555], [3.859, 8.129, 17.196], [4.763, 7.022, 16.389], [3.752, 6.238, 11.599], [3.773, 2.955, 5.788], [7.704, 4.504, 8.591], [9.307, 0.305, 11.353], [7.722, 2.954, 14.615], [3.962, 6.274, 6.067], [1.108, 8.76, 8.176], [0.189, 6.706, 9.516], [6.443, 4.4, 7.56], [5.823, 9.786, 6.61], [7.312, 9.922, 6.021], [7.1, 0.348, 10.344], [1.628, 7.661, 5.84], [6.356, 3.79, 14.954], [8.848, 2.776, 13.456], [0.986, 2.712, 8.668], [5.941, 8.342, 9.168], [6.418, 5.698, 6.568], [5.719, 9.681, 8.239], [5.41, 2.488, 10.445], [1.148, 0.432, 12.306], [4.353, 1.982, 8.246], [0.433, 1.247, 6.184], [5.031, 0.62, 6.137], [8.786, 10.09, 6.574], [10.109, 0.179, 12.772], [5.057, 8.502, 10.509], [3.843, 8.612, 12.677], [1.553, 7.498, 9.078], [9.752, 8.802, 6.311], [9.444, 0.815, 5.722], [1.853, 4.984, 5.745], [2.164, 5.718, 15.387], [10.315, 5.997, 10.921], [4.691, 7.535, 11.856], [2.069, 4.15, 16.004], [1.82, 8.693, 14.324], [6.68, 6.767, 14.033], [3.765, 6.098, 15.46], [0.121, 3.906, 9.315], [8.699, 10.322, 8.19], [7.48, 8.315, 9.502], [4.956, 2.922, 14.67], [6.429, 4.084, 16.512], [8.992, 5.073, 10.737], [1.491, 1.886, 10.031], [2.088, 3.343, 7.679], [1.859, 2.946, 12.724], [8.201, 1.42, 10.923], [4.427, 3.286, 9.424], [7.863, 2.353, 12.182], [9.649, 1.37, 13.75], [5.295, 6.881, 6.71], [1.173, 9.038, 17.829], [7.886, 0.201, 23.547], [7.558, 8.951, 21.734], [4.753, 5.516, 19.41], [0.625, 9.142, 15.793], [3.681, 3.533, 19.523], [10.326, 0.206, 23.496], [5.029, 8.957, 21.537], [5.906, 7.491, 15.306], [2.122, 3.787, 18.245], [1.195, 3.701, 22.022], [2.635, 3.7, 23.549], [5.076, 7.206, 23.496], [9.031, 5.451, 23.122], [8.872, 3.616, 19.74], [7.886, 3.701, 23.551], [2.308, 1.951, 21.735], [10.019, 1.953, 19.426], [7.548, 7.234, 18.283], [3.21, 3.928, 10.196], [7.467, 3.529, 18.104], [6.056, 0.176, 19.989], [2.636, 0.2, 23.548], [8.989, 0.129, 19.307], [1.89, 0.284, 15.956], [0.986, 0.212, 19.816], [7.558, 1.952, 21.735], [3.78, 5.45, 23.124], [3.781, 8.95, 23.122], [6.445, 3.702, 22.024], [9.044, 8.482, 17.674], [9.877, 5.382, 19.505], [10.113, 8.903, 19.416], [2.308, 8.951, 21.734], [2.248, 8.074, 10.384], [6.228, 7.161, 19.899], [0.937, 2.075, 17.966], [0.912, 3.666, 19.93], [3.43, 1.122, 11.642], [3.372, 2.104, 17.287], [6.277, 1.784, 17.912], [1.392, 6.93, 16.196], [4.951, 1.842, 19.353], [1.194, 0.201, 22.023], [9.032, 1.952, 23.124], [10.326, 3.706, 23.493], [10.28, 1.958, 21.538], [8.897, 7.225, 19.825], [7.886, 7.201, 23.548], [1.196, 7.201, 22.02], [9.031, 8.951, 23.123], [2.635, 7.2, 23.547], [10.28, 8.96, 21.537], [10.279, 5.46, 21.537], [5.001, 8.955, 19.358], [9.558, 10.328, 16.002], [8.194, 7.255, 14.051], [2.158, 7.114, 18.216], [2.308, 5.45, 21.734], [2.077, 0.441, 18.004], [6.445, 7.201, 22.023], [3.763, 0.107, 19.004], [6.445, 0.2, 22.022], [6.168, 3.825, 19.701], [7.558, 5.45, 21.736], [10.327, 7.206, 23.493], [0.959, 7.319, 19.866], [3.781, 1.95, 23.124], [5.03, 1.957, 21.54], [5.076, 3.705, 23.495], [5.076, 0.203, 23.495], [5.029, 5.46, 21.539], [0.926, 4.342, 12.942], [9.945, 9.227, 13.458], [9.226, 7.843, 13.143], [8.014, 9.734, 9.355], [0.819, 5.421, 18.153], [1.856, 7.754, 12.567], [3.304, 5.452, 18.002], [3.009, 2.287, 15.189], [4.885, 0.495, 10.394], [1.21, 5.268, 11.462], [10.046, 7.132, 12.043], [2.798, 5.115, 11.059], [8.379, 5.42, 18.005], [7.955, 0.122, 17.31], [3.679, 7.323, 19.654], [6.441, 8.982, 17.936], [5.66, 6.311, 17.612], [1.641, 5.565, 13.874], [8.843, 2.136, 17.68], [6.404, 5.165, 14.101]]}, "run_times": ["melt and quench of 2 cells with the learned potential PET-MAD, 64 runs (164 atoms): 2,115 to 5,025 s each on 4 vCPUs (AMD EPYC, Intel Xeon).", "r²SCAN relaxation, 128 runs (164 atoms): 393 to 2,494 s each on 16 vCPUs (AMD EPYC, Intel Xeon).", "HSE06 single point, 4 runs (164 atoms): 397 to 763 s each on 16 vCPUs (AMD EPYC)."]}